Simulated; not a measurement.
{"formula": "Cs2CaTe2", "space_group": "Ibam", "property": "spin–orbit splittings at the band edges", "method": {"name": "r²SCAN with spin–orbit coupling", "program": "dft", "known_error": "In our tests on 11 semiconductors with no atom heavier than tellurium, r²SCAN's split-off energies were typically 5% under the measured ones (in Carrier and Wei, arXiv:cond-mat/0403409), while its gaps are usually too narrow, and its spin splittings have had only one test against measurement (Sakano et al., arXiv:1205.3005)."}, "notes": ["The bands, and so the gap, were made self-consistent with spin–orbit coupling, with no atom moved.", "The crystal has an inversion, which with time reversal keeps every level twofold, so no band's spins are split.", "Coordinates of k are in the reciprocal axes of the conventional cell.", "The remaining notes are on the crystal's structure and ground state.", "The gap in r²SCAN+rVV10 is typically 20 to 30% too narrow, by our tests."], "structure": {"cell": {"a": 8.305, "b": 15.386, "c": 7.681}, "sites": [["Cs", "8j", 0.1577, 0.3524, 0], ["Ca", "4a", 0, 0, 0.25], ["Te", "8j", 0.2034, 0.1066, 0]], "relaxed_in": "r²SCAN+rVV10", "starting_structure": "a calculated one from the Alexandria database"}, "values": {"r²SCAN_gap_without_the_coupling_eV": 2.82, "r²SCAN_gap_with_the_coupling_eV": 2.76, "valence_top_at": "zone-boundary point k = (0, 1, 0)", "conduction_bottom_at": "Γ", "valence_spin_splitting_meV": 0, "valence_spin_splitting_coefficient_α_eV_Å": 0, "conduction_spin_splitting_meV": 0, "conduction_spin_splitting_coefficient_α_eV_Å": 0}, "ground_state": {"method": "r²SCAN+rVV10", "program": "dft", "energy_above_hull_meV_per_atom": 46, "magnetic_order": "none"}, "notes_on_the_results": {"notes": ["Without the coupling, neither edge is a threefold level that lies clear of the other bands, so no split-off energy is given."]}, "run_times": {"this_property": ["r²SCAN single point, 2 runs (10 atoms): 14 s (3×3×3 k-mesh) and 20 s (75 k-points) on 4 vCPUs (Intel Xeon).", "r²SCAN single point with band energies (10 atoms, 3×3×3 k-mesh, bands at 58 k-points): 18 s on 16 vCPUs (Intel Xeon).", "r²SCAN single point with band energies (10 atoms, 3×3×3 k-mesh, bands at 23 k-points): 27 s on 4 vCPUs (Intel Xeon).", "r²SCAN+SOC single point with band energies (10 atoms, 3×3×3 k-mesh, with a search for the band edges over many further k-points): 24 s on 16 vCPUs (Intel Xeon).", "Together these used 15 vCPU-minutes."]}}